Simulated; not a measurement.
{"formula": "RuPSe", "space_group": "P2_1/c", "property": "self-trapping of a carrier as a small polaron", "of": {"carrier": "hole"}, "method": {"name": "r²SCAN supercell at one k-point, searched from several distortions in PBEsol, with the carrier's self-interaction avoided by taking its energy from an orbital of the distorted, neutral cell and its forces from a run with a twentieth of it, and corrected for the cell's size", "program": "VASP 6.6.1, with our DFT code for the permittivities, and pydefect 0.10.1 for the correction", "known_error": "In 34 cases in oxides and halides, of which only three were free holes, it agreed with measurement on whether a carrier traps itself."}, "caution": "Some of these results are doubtful; see the notes after them.", "values": {"trapping_energy_eV": null}, "structure": {"cell": {"a": 5.937, "b": 5.948, "c": 6.016, "beta": 112.01}, "sites": [["Ru", "4e", 0.2355, 0.0098, 0.2102], ["P", "4e", 0.3553, 0.1282, 0.6203], ["Se", "4e", 0.1657, 0.6234, 0.308]], "relaxed_in": "r²SCAN", "starting_structure": "a calculated one from the Materials Project"}, "ground_state": {"method": "r²SCAN", "program": "our DFT code", "energy_above_hull_meV_per_atom": 157, "magnetic_order": "none"}, "notes_on_the_results": {"notes": ["The supercell has 72 atoms, and its images lie 11.2 Å apart. In that cell, at one mean-value k-point, away from Γ, VASP relaxed six starting distortions with PBEsol, in which none gave a state that counts as trapped, and then the likeliest of them with r²SCAN. In r²SCAN, at that k-point, the undistorted cell's highest filled orbital is 86% on Ru and 10% on P, counting only what lies within spheres about the atoms. The hole's level is the energy of the highest filled orbital of the distorted, neutral cell.", "Self-trapping energy: not settled, since from one starting structure its level reached the other band edge, which a semilocal gap puts too near, and the method can't follow it there.", "No starting structure that finished left the hole localised.", "The remaining notes are on the crystal's structure and ground state.", "The crystal lies 157 meV per atom above another structure of this formula, one from our own calculations in space group P2_1/c too but with its atoms arranged differently.", "In r²SCAN, a gap as narrow as this crystal's is often half the real one, or less."]}, "run_times": {"this_property": ["Our DFT code, r²SCAN single point (12 atoms, 48 k-points): 6 s on 4 vCPUs (Intel Xeon 6975P-C).", "Our DFT code, r²SCAN DFPT Γ-point phonons, permittivity and Born charges with their ground state (12 atoms, 120 k-points, further k-points of its own for the field's response): 1.9 min on 16 vCPUs (AMD EPYC)."]}}